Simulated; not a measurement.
{"formula": "Ag2BiSbTe4", "space_group": "P2/m", "property": "plasma frequency and Fermi velocity", "method": {"name": "r²SCAN+rVV10", "program": "The DFT code and BoltzTraP2 26.3.1", "known_error": "In our tests on 28 metals, its plasma frequencies missed the measured ones by 13% in the median and were mostly too high, most of all in the magnets Fe and FeSn, at 1.7 and 2.6 times the measured."}, "notes": ["BoltzTraP2 interpolated the bands from 1808 irreducible k-points. The sums over the Fermi surface are at 300 K, without spin–orbit coupling. The plasma frequency is Drude's, unscreened. All electrons are taken to have one mean free path λ, which isn't calculated. Correlations that make electrons heavier are left out.", "The remaining notes are on the crystal's structure and ground state.", "r²SCAN+rVV10 puts Cu's and Ag's filled d levels too high, so such a compound's gap is typically 0.6 to 1.1 eV too narrow, and can close."], "structure": {"cell": {"a": 7.376, "b": 4.357, "c": 7.538, "beta": 109.93}, "sites": [["Ag", "1a", 0, 0, 0], ["Ag", "1f", 0, 0.5, 0.5], ["Bi", "1e", 0.5, 0.5, 0], ["Sb", "1g", 0.5, 0, 0.5], ["Te", "2m", 0.2339, 0, 0.7407], ["Te", "2n", 0.2363, 0.5, 0.2494]], "relaxed_in": "r²SCAN+rVV10", "starting_structure": "a calculated one from the Alexandria database"}, "values": {"plasma_frequency_eV": 1.59, "rms_fermi_velocity_1e5_m_per_s": 4.37, "resistivity_times_mean_free_path_1e-16_ohm_m2": 90.8, "lowest_plasma_frequency_eV": 1.52, "highest_plasma_frequency_eV": 1.7, "resistivity_times_mean_free_path_along_best_axis_1e-16_ohm_m2": 81.2, "resistivity_times_mean_free_path_along_worst_axis_1e-16_ohm_m2": 96.9}, "ground_state": {"method": "r²SCAN+rVV10", "program": "dft", "energy_above_hull_meV_per_atom": 16, "magnetic_order": "none"}, "notes_on_the_results": {"notes": ["The plasma frequency is 1.70 eV at 7° from a, 1.54 at 7° from the normal to the ab plane and 1.52 along b, with a root mean square of 1.59. On their own k-mesh, these sums have 0.14 states per eV and atom at the Fermi level.", "The resistivity times λ is 81.2 × 10⁻¹⁶ Ω m² at 5° from a, 96.1 at 5° from the normal to the ab plane and 96.9 along b, with a harmonic mean of 90.8."]}, "run_times": {"this_property": ["r²SCAN+rVV10 single point with band energies, 8 runs (8 atoms, 224 k-points): from 10 s (bands at 100 k-points) to 29 s (bands at 904 k-points) on 16 vCPUs (AMD EPYC), summing to 2.6 min.", "BoltzTraP2, band interpolation and Boltzmann transport, 4 runs (8 atoms): from 4 s (4 bands, 660 irreducible k-points) to 15 s (5 bands, 1,808 irreducible k-points) on 4 vCPUs (AMD EPYC), summing to 29 s.", "Together these used 43 vCPU-minutes."]}}